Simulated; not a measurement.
{"formula": "CaCl2·H2O", "space_group": "Pnma", "property": "refractive index and optical absorption", "method": {"name": "r²SCAN+rVV10 by independent particles, moved to HSE06's gap, without excitons, local fields, phonons or spin–orbit coupling", "program": "dft", "known_error": "In our tests on 54 crystals with direct gaps over 1.2 eV, it missed the refractive index measured below the gap by 3% on average, while Abbe numbers were about a quarter too high, and absorption near the edge was often only half the measured."}, "notes": ["Local fields would lower the index and the absorption most for light polarised perpendicular to its chains.", "The onsets share the error of HSE06's gap. In our tests on 19 crystals other than halides to which it gave over 6 eV, HSE06 missed the measured gap, mostly an edge of absorption, by 0.65 eV on average, and was usually too narrow.", "The remaining notes are on the crystal's structure and ground state.", "The gap in r²SCAN+rVV10 is typically 20 to 30% too narrow, by our tests."], "values": {"refractive_index_at_long_wavelengths": 1.71, "electronic_permittivity": 2.93, "refractive_index_at_589_nm": 1.73, "refractive_index_at_589_nm_by_polarisation": {"along a": 1.72, "along b": 1.74, "along c": 1.74}, "birefringence_at_long_wavelengths": 0.025, "birefringence_at_589_nm": 0.025, "abbe_number": 50, "onset_of_direct_absorption_at_1_per_μm_eV": 7.04, "onset_above_band_gap_eV": 0.29, "onset_of_direct_absorption_at_10_per_μm_eV": 7.51, "direct_absorption_at_589_nm_per_μm": 0, "efficiency_of_an_ideal_solar_cell_0.5_μm_thick_by_direct_absorption_percent": 0.0}, "structure": {"cell": {"a": 10.719, "b": 3.79, "c": 8.812}, "sites": [["Ca", "4c", 0.1754, 0.25, 0.1082], ["O", "4c", 0.1756, 0.25, 0.6048], ["H", "4c", 0.1117, 0.25, 0.6836], ["H", "4c", 0.1291, 0.25, 0.5101], ["Cl", "4c", 0.3869, 0.25, 0.8304], ["Cl", "4c", 0.3986, 0.25, 0.3913]], "relaxed_in": "r²SCAN+rVV10", "starting_structure": "a guess, made by putting other elements into another crystal's structure, and relaxing or resizing it with learned potentials"}, "ground_state": {"method": "r²SCAN+rVV10", "program": "dft", "energy_above_hull_meV_per_atom": 0, "magnetic_order": "none"}, "notes_on_the_results": {"notes": ["Every transition is moved up by 0.97 eV, which makes the least direct gap 6.75 eV, as in HSE06. That is also its band gap.", "The transition across r²SCAN+rVV10's least direct gap, at Γ, is forbidden or nearly so: its Kane energy 2|p|²/m is under 0.01 eV. The first transition at that point whose mean Kane energy is 1 eV or more lies 0.24 eV higher.", "Some polarisation reaches 1 per μm at 7.00 eV, and at 7.23 eV all of them do, a spread of 0.23 eV. By axis, it is first reached at 7.00 eV along a, 7.16 eV along b and 7.23 eV along c.", "Up to 14 eV, the mean ε₂, smoothed by 0.1 eV, has a peak of 5.7 at 8.5 eV."]}, "run_times": {"this_property": ["HSE06 single point with band energies (24 atoms, 20 k-points, bands at 4 k-points): 13 s on 16 vCPUs (Intel Xeon).", "r²SCAN+rVV10 single point with independent-particle optics (24 atoms, 60 k-points, 30-point k-mesh for the optics, 165 bands, k·p interpolation between the k-points): 2.5 min on 4 vCPUs (Intel Xeon).", "r²SCAN+rVV10 single point with independent-particle optics (24 atoms, 60 k-points, 1 k-point for the optics, 72 empty bands): 30 s on 4 vCPUs (Intel Xeon).", "Together these used 15 vCPU-minutes."]}}